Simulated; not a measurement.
{"material": "amorphous Hf₀.₅Si₀.₅O₁.₂₂N₀.₅₂ on GaN", "family": "amorphous insulators on GaN and silicon carbide", "design": {"channel": "GaN", "host": "Hf", "guest": "Si", "share": 0.5, "nitrogen": 0.3}, "what": "one periodic stack of amorphous Hf₀.₅Si₀.₅O₁.₂₂N₀.₅₂ and GaN(0001), with two interfaces", "formula": "Ga120Hf21H18N144O57Si21", "method": "Quenched from the melt with the learned potential PET-MAD, and partly relaxed in r²SCAN with the channel's inner planes held. The barriers use this stack's line-up, HSE06 edges for the channel, and dielectric-dependent PBE0 edges for the vibrating glass. The channel is two mirrored halves, whose backs are capped with hydrogen and face each other across a gap.", "check_against_measurements": {"summary": "Barriers for holes were compared with 18 photoemission values from three groups, mostly of simple oxides on GaN. A change of insulator within one group's values was 0.63 eV off, against 1.03 eV for predicting no change, but among the metal oxides alone it was hardly better than predicting no change. Barriers for electrons failed the same check (1.6 eV off, no better than no change), and oxynitrides, the interface's own dipole and the other properties are unchecked.", "properties": {"barrier for holes": {"bar": "missed, with an error in a change of 0.63 eV, where 0.5 was allowed and predicting no change gives 1.03", "least_change_taken_as_resolved": "0.65 eV"}}, "failed": {"barrier for electrons": "an error in a change of 1.63 eV, against a bar of 0.50 and 1.60 for predicting no change"}}, "known_limit": "Against 12 measured cases on GaN and SiC, ten of this method's conduction edges were within about 0.8 eV, as often high as low. MgO's was about 3 eV too low, and that of an oxide of Al and Ti 1.5 eV too high. So a change in the barrier for electrons between insulators was no better than predicting none.", "caveats": ["By our own rule, a cell is partly crystallised if its cations' strongest Bragg peak is over half a perfect crystal's. Glassy ones have 0.15 to 0.4 of it, and some lie between.", "The hybrid's gaps of these glasses can miss those of real films by about 2 eV either way. Silica's is 9.9 eV against a measured 8.9 (Afanas'ev and Stesmans, 2000), and MgO's barriers on GaN are 2.3 eV for holes and 0.1 for electrons, against a measured 1.2 and 2.8 (Supardan and colleagues, 2019)."], "against_photoemission": "This very pair wasn't compared. In the check's HfO₂ on GaN, the barrier for holes is 0.31 eV above the median of 2 series of measurements (whose values span 1.3 eV). In the check's SiO₂ on GaN, the barrier for holes is within 0.1 eV of the median of 2 series of measurements (whose values span 1.2 eV). Nitrogen moves the valence edge, and this design may miss by another amount.", "quench_ps": 13.8, "partly_crystallised": false, "strongest_bragg_peak_of_the_cations": 0.217, "barriers_ev": {"electrons": 2.132, "holes": 0.196}, "r2scan_gap_at_one_k_point_ev": 1.677, "largest_force_left_ev_angstrom": 0.104, "structure_from_learned_potential": {"lattice_angstrom": [[9.567, 5.524, 0.0], [-9.567, 5.524, 0.0], [0.0, 0.0, 46.708]], "sites_fractional": [["Ga", 0.0088, 0.5153, 0.6022], ["Ga", 0.1677, 0.836, 0.598], ["Ga", 0.0018, 0.0021, 0.599], ["Ga", 0.1717, 0.3386, 0.6006], ["Ga", 0.3356, 0.6695, 0.6022], ["Ga", 0.337, 0.1715, 0.6004], ["Ga", 0.507, 0.5007, 0.6039], ["Ga", 0.6643, 0.8355, 0.5997], ["Ga", 0.5014, 0.0028, 0.601], ["Ga", 0.6787, 0.3434, 0.6007], ["Ga", 0.8376, 0.6748, 0.5974], ["Ga", 0.836, 0.1667, 0.6013], ["N", 0.1734, 0.6721, 0.5861], ["N", 0.3377, 0.0061, 0.5873], ["N", 0.1716, 0.1721, 0.5874], ["N", 0.341, 0.5041, 0.5884], ["N", 0.4967, 0.8368, 0.5866], ["N", 0.5065, 0.3359, 0.5879], ["N", 0.6643, 0.6676, 0.5868], ["N", 0.834, 0.0021, 0.5857], ["N", 0.6684, 0.1698, 0.5882], ["N", 0.841, 0.5065, 0.5862], ["N", 0.0047, 0.8391, 0.585], ["N", 0.0032, 0.3399, 0.5883], ["Ga", 0.1675, 0.6665, 0.5449], ["Ga", 0.3345, 0.0011, 0.545], ["Ga", 0.1673, 0.1676, 0.5451], ["Ga", 0.3352, 0.5011, 0.5459], ["Ga", 0.4989, 0.8334, 0.5451], ["Ga", 0.5012, 0.3344, 0.5456], ["Ga", 0.6651, 0.6662, 0.5451], ["Ga", 0.833, 0.0002, 0.5447], ["Ga", 0.6669, 0.1669, 0.5456], ["Ga", 0.8349, 0.5003, 0.5447], ["Ga", 0.0006, 0.8341, 0.5439], ["Ga", 0.0004, 0.3345, 0.5458], ["N", 0.0, 0.5, 0.5314], ["N", 0.1667, 0.8333, 0.5314], ["N", 0.0, 0.0, 0.5314], ["N", 0.1667, 0.3333, 0.5314], ["N", 0.3333, 0.6667, 0.5314], ["N", 0.3333, 0.1667, 0.5314], ["N", 0.5, 0.5, 0.5314], ["N", 0.6667, 0.8333, 0.5314], ["N", 0.5, 0.0, 0.5314], ["N", 0.6667, 0.3333, 0.5314], ["N", 0.8333, 0.6667, 0.5314], ["N", 0.8333, 0.1667, 0.5314], ["Ga", 0.0, 0.5, 0.4895], ["Ga", 0.1667, 0.8333, 0.4895], ["Ga", 0.0, 0.0, 0.4895], ["Ga", 0.1667, 0.3333, 0.4895], ["Ga", 0.3333, 0.6667, 0.4895], ["Ga", 0.3333, 0.1667, 0.4895], ["Ga", 0.5, 0.5, 0.4895], ["Ga", 0.6667, 0.8333, 0.4895], ["Ga", 0.5, 0.0, 0.4895], ["Ga", 0.6667, 0.3333, 0.4895], ["Ga", 0.8333, 0.6667, 0.4895], ["Ga", 0.8333, 0.1667, 0.4895], ["N", 0.1667, 0.6667, 0.4758], ["N", 0.3333, 1.0, 0.4758], ["N", 0.1667, 0.1667, 0.4758], ["N", 0.3333, 0.5, 0.4758], ["N", 0.5, 0.8333, 0.4758], ["N", 0.5, 0.3333, 0.4758], ["N", 0.6667, 0.6667, 0.4758], ["N", 0.8333, 1.0, 0.4758], ["N", 0.6667, 0.1667, 0.4758], ["N", 0.8333, 0.5, 0.4758], ["N", 0.0, 0.8333, 0.4758], ["N", 1.0, 0.3333, 0.4758], ["Ga", 0.1667, 0.6667, 0.4339], ["Ga", 0.3333, 1.0, 0.4339], ["Ga", 0.1667, 0.1667, 0.4339], ["Ga", 0.3333, 0.5, 0.4339], ["Ga", 0.5, 0.8333, 0.4339], ["Ga", 0.5, 0.3333, 0.4339], ["Ga", 0.6667, 0.6667, 0.4339], ["Ga", 0.8333, 1.0, 0.4339], ["Ga", 0.6667, 0.1667, 0.4339], ["Ga", 0.8333, 0.5, 0.4339], ["Ga", 0.0, 0.8333, 0.4339], ["Ga", 1.0, 0.3333, 0.4339], ["N", 0.0, 0.5, 0.4202], ["N", 0.1667, 0.8333, 0.4202], ["N", 0.0, 0.0, 0.4202], ["N", 0.1667, 0.3333, 0.4202], ["N", 0.3333, 0.6667, 0.4202], ["N", 0.3333, 0.1667, 0.4202], ["N", 0.5, 0.5, 0.4202], ["N", 0.6667, 0.8333, 0.4202], ["N", 0.5, 0.0, 0.4202], ["N", 0.6667, 0.3333, 0.4202], ["N", 0.8333, 0.6667, 0.4202], ["N", 0.8333, 0.1667, 0.4202], ["Ga", 0.0, 0.5, 0.3783], ["Ga", 0.1667, 0.8333, 0.3783], ["Ga", 0.0, 0.0, 0.3783], ["Ga", 0.1667, 0.3333, 0.3783], ["Ga", 0.3333, 0.6667, 0.3783], ["Ga", 0.3333, 0.1667, 0.3783], ["Ga", 0.5, 0.5, 0.3783], ["Ga", 0.6667, 0.8333, 0.3783], ["Ga", 0.5, 0.0, 0.3783], ["Ga", 0.6667, 0.3333, 0.3783], ["Ga", 0.8333, 0.6667, 0.3783], ["Ga", 0.8333, 0.1667, 0.3783], ["N", 0.1667, 0.6667, 0.3646], ["N", 0.3333, 1.0, 0.3646], ["N", 0.1667, 0.1667, 0.3646], ["N", 0.3333, 0.5, 0.3646], ["N", 0.5, 0.8333, 0.3646], ["N", 0.5, 0.3333, 0.3646], ["N", 0.6667, 0.6667, 0.3646], ["N", 0.8333, 1.0, 0.3646], ["N", 0.6667, 0.1667, 0.3646], ["N", 0.8333, 0.5, 0.3646], ["N", 0.0, 0.8333, 0.3646], ["N", 1.0, 0.3333, 0.3646], ["H", 0.3333, 1.0, 0.3427], ["H", 0.1667, 0.1667, 0.3427], ["H", 0.3333, 0.5, 0.3427], ["H", 0.5, 0.8333, 0.3427], ["H", 0.6667, 0.6667, 0.3427], ["H", 0.6667, 0.1667, 0.3427], ["H", 0.8333, 0.5, 0.3427], ["H", 0.0, 0.8333, 0.3427], ["H", 1.0, 0.3333, 0.3427], ["Ga", 0.9922, 0.5104, 0.0027], ["Ga", 0.1711, 0.8388, 0.9999], ["Ga", 0.0058, 0.0011, 0.9977], ["Ga", 0.1627, 0.3394, 0.998], ["Ga", 0.3375, 0.669, 0.0072], ["Ga", 0.334, 0.1675, 0.0013], ["Ga", 0.504, 0.5024, 0.9974], ["Ga", 0.6801, 0.8342, 0.9967], ["Ga", 0.5046, 0.0004, 0.0006], ["Ga", 0.669, 0.3322, 0.0012], ["Ga", 0.8431, 0.6607, 0.0026], ["Ga", 0.8365, 0.1681, 0.0023], ["N", 0.1697, 0.6705, 0.0133], ["N", 0.338, 0.0025, 0.0148], ["N", 0.1684, 0.1744, 0.0125], ["N", 0.3342, 0.4992, 0.0128], ["N", 0.5086, 0.8332, 0.0127], ["N", 0.4997, 0.3351, 0.0129], ["N", 0.6723, 0.664, 0.0125], ["N", 0.8402, 0.0014, 0.0138], ["N", 0.6693, 0.1654, 0.0149], ["N", 0.8249, 0.4921, 0.0187], ["N", 0.0031, 0.8349, 0.014], ["N", 0.0019, 0.3443, 0.0135], ["Ga", 0.1658, 0.6676, 0.0565], ["Ga", 0.3342, 0.0006, 0.0559], ["Ga", 0.1662, 0.1672, 0.0549], ["Ga", 0.3335, 0.4973, 0.0558], ["Ga", 0.5039, 0.8358, 0.0558], ["Ga", 0.5003, 0.334, 0.0552], ["Ga", 0.6672, 0.6663, 0.0548], ["Ga", 0.8345, 0.9995, 0.0552], ["Ga", 0.6673, 0.1672, 0.0561], ["Ga", 0.8317, 0.4988, 0.0584], ["Ga", 0.0003, 0.8344, 0.0556], ["Ga", 0.0004, 0.3346, 0.0556], ["N", 0.0, 0.5, 0.0693], ["N", 0.1667, 0.8333, 0.0693], ["N", 0.0, 0.0, 0.0693], ["N", 0.1667, 0.3333, 0.0693], ["N", 0.3333, 0.6667, 0.0693], ["N", 0.3333, 0.1667, 0.0693], ["N", 0.5, 0.5, 0.0693], ["N", 0.6667, 0.8333, 0.0693], ["N", 0.5, 0.0, 0.0693], ["N", 0.6667, 0.3333, 0.0693], ["N", 0.8333, 0.6667, 0.0693], ["N", 0.8333, 0.1667, 0.0693], ["Ga", 0.0, 0.5, 0.1112], ["Ga", 0.1667, 0.8333, 0.1112], ["Ga", 0.0, 0.0, 0.1112], ["Ga", 0.1667, 0.3333, 0.1112], ["Ga", 0.3333, 0.6667, 0.1112], ["Ga", 0.3333, 0.1667, 0.1112], ["Ga", 0.5, 0.5, 0.1112], ["Ga", 0.6667, 0.8333, 0.1112], ["Ga", 0.5, 0.0, 0.1112], ["Ga", 0.6667, 0.3333, 0.1112], ["Ga", 0.8333, 0.6667, 0.1112], ["Ga", 0.8333, 0.1667, 0.1112], ["N", 0.1667, 0.6667, 0.1249], ["N", 0.3333, 1.0, 0.1249], ["N", 0.1667, 0.1667, 0.1249], ["N", 0.3333, 0.5, 0.1249], ["N", 0.5, 0.8333, 0.1249], ["N", 0.5, 0.3333, 0.1249], ["N", 0.6667, 0.6667, 0.1249], ["N", 0.8333, 1.0, 0.1249], ["N", 0.6667, 0.1667, 0.1249], ["N", 0.8333, 0.5, 0.1249], ["N", 0.0, 0.8333, 0.1249], ["N", 1.0, 0.3333, 0.1249], ["Ga", 0.1667, 0.6667, 0.1668], ["Ga", 0.3333, 1.0, 0.1668], ["Ga", 0.1667, 0.1667, 0.1668], ["Ga", 0.3333, 0.5, 0.1668], ["Ga", 0.5, 0.8333, 0.1668], ["Ga", 0.5, 0.3333, 0.1668], ["Ga", 0.6667, 0.6667, 0.1668], ["Ga", 0.8333, 1.0, 0.1668], ["Ga", 0.6667, 0.1667, 0.1668], ["Ga", 0.8333, 0.5, 0.1668], ["Ga", 0.0, 0.8333, 0.1668], ["Ga", 1.0, 0.3333, 0.1668], ["N", 0.0, 0.5, 0.1805], ["N", 0.1667, 0.8333, 0.1805], ["N", 0.0, 0.0, 0.1805], ["N", 0.1667, 0.3333, 0.1805], ["N", 0.3333, 0.6667, 0.1805], ["N", 0.3333, 0.1667, 0.1805], ["N", 0.5, 0.5, 0.1805], ["N", 0.6667, 0.8333, 0.1805], ["N", 0.5, 0.0, 0.1805], ["N", 0.6667, 0.3333, 0.1805], ["N", 0.8333, 0.6667, 0.1805], ["N", 0.8333, 0.1667, 0.1805], ["Ga", 0.0, 0.5, 0.2224], ["Ga", 0.1667, 0.8333, 0.2224], ["Ga", 0.0, 0.0, 0.2224], ["Ga", 0.1667, 0.3333, 0.2224], ["Ga", 0.3333, 0.6667, 0.2224], ["Ga", 0.3333, 0.1667, 0.2224], ["Ga", 0.5, 0.5, 0.2224], ["Ga", 0.6667, 0.8333, 0.2224], ["Ga", 0.5, 0.0, 0.2224], ["Ga", 0.6667, 0.3333, 0.2224], ["Ga", 0.8333, 0.6667, 0.2224], ["Ga", 0.8333, 0.1667, 0.2224], ["N", 0.1667, 0.6667, 0.2361], ["N", 0.3333, 1.0, 0.2361], ["N", 0.1667, 0.1667, 0.2361], ["N", 0.3333, 0.5, 0.2361], ["N", 0.5, 0.8333, 0.2361], ["N", 0.5, 0.3333, 0.2361], ["N", 0.6667, 0.6667, 0.2361], ["N", 0.8333, 1.0, 0.2361], ["N", 0.6667, 0.1667, 0.2361], ["N", 0.8333, 0.5, 0.2361], ["N", 0.0, 0.8333, 0.2361], ["N", 1.0, 0.3333, 0.2361], ["H", 0.3333, 1.0, 0.258], ["H", 0.1667, 0.1667, 0.258], ["H", 0.3333, 0.5, 0.258], ["H", 0.5, 0.8333, 0.258], ["H", 0.6667, 0.6667, 0.258], ["H", 0.6667, 0.1667, 0.258], ["H", 0.8333, 0.5, 0.258], ["H", 0.0, 0.8333, 0.258], ["H", 1.0, 0.3333, 0.258], ["Si", 0.4352, 0.3033, 0.6637], ["N", 0.5353, 0.2548, 0.6856], ["O", 0.3057, 0.1491, 0.8665], ["O", 0.5738, 0.5553, 0.7803], ["Si", 0.1885, 0.6434, 0.6636], ["O", 0.1303, 0.7784, 0.7359], ["O", 0.608, 0.8378, 0.7889], ["O", 0.9321, 0.5998, 0.9725], ["O", 0.9173, 0.8038, 0.8412], ["O", 0.7862, 0.571, 0.9272], ["Si", 0.832, 0.4834, 0.9476], ["Hf", 0.7379, 0.5513, 0.6641], ["N", 0.1265, 0.232, 0.7893], ["N", 0.9587, 0.2046, 0.9137], ["Si", 0.3256, 0.0409, 0.8856], ["N", 0.8365, 0.8637, 0.9037], ["Hf", 0.0034, 0.3553, 0.658], ["O", 0.9891, 0.9982, 0.6376], ["Hf", 0.3413, 0.4918, 0.668], ["N", 0.4949, 0.134, 0.9007], ["O", 0.1747, 0.8427, 0.6373], ["O", 0.075, 0.1077, 0.8442], ["O", 0.4857, 0.6774, 0.6915], ["Hf", 0.9261, 0.6679, 0.7318], ["O", 0.6532, 0.7814, 0.7359], ["Hf", 0.3427, 0.485, 0.9261], ["O", 0.6748, 0.1069, 0.8075], ["O", 0.1376, 0.1105, 0.7365], ["N", 0.3808, 0.8238, 0.8169], ["O", 0.4887, 0.5234, 0.9585], ["Si", 0.5771, 0.4091, 0.8383], ["O", 0.979, 0.497, 0.7347], ["Hf", 0.787, 0.8618, 0.7691], ["O", 0.7576, 0.7813, 0.6821], ["Si", 0.623, 0.1898, 0.8746], ["Si", 0.636, 0.7077, 0.7055], ["O", 0.8522, 0.2981, 0.69], ["O", 0.8864, 0.606, 0.6926], ["N", 0.0616, 0.3129, 0.7342], ["Hf", 0.2441, 0.2844, 0.861], ["N", 0.8598, 0.7217, 0.7854], ["N", 0.353, 0.3419, 0.6916], ["N", 0.8902, 0.0679, 0.7557], ["Hf", 0.6946, 0.6912, 0.9283], ["O", 0.5978, 0.2959, 0.8548], ["O", 0.4113, 0.3511, 0.8269], ["Si", 0.2418, 0.7905, 0.8388], ["N", 0.7264, 0.84, 0.9584], ["O", 0.9162, 0.3945, 0.7881], ["N", 0.8338, 0.1671, 0.6419], ["Hf", 0.367, 0.4037, 0.7873], ["O", 0.0773, 0.965, 0.7984], ["Hf", 0.8316, 0.9735, 0.6587], ["O", 0.1479, 0.3787, 0.9578], ["N", 0.7575, 0.4852, 0.7546], ["Si", 0.1861, 0.9981, 0.947], ["O", 0.7901, 0.2723, 0.8828], ["Si", 0.0367, 0.9962, 0.7132], ["Si", 0.7184, 0.5525, 0.784], ["Hf", 0.846, 0.1896, 0.7875], ["O", 0.1103, 0.7642, 0.8181], ["O", 0.2807, 0.9048, 0.8649], ["O", 0.9263, 0.8547, 0.7312], ["O", 0.9414, 0.4269, 0.9392], ["Si", 0.1989, 0.5222, 0.8716], ["O", 0.3532, 0.5334, 0.8581], ["Hf", 0.8863, 0.0072, 0.936], ["O", 0.8367, 0.6806, 0.6358], ["O", 0.5748, 0.0405, 0.8603], ["N", 0.2796, 0.7966, 0.6873], ["N", 0.506, 0.4658, 0.6456], ["Hf", 0.5188, 0.1701, 0.9431], ["O", 0.1897, 0.8687, 0.9619], ["Hf", 0.4076, 0.753, 0.7776], ["O", 0.6671, 0.0206, 0.6901], ["Si", 0.0439, 0.0838, 0.8101], ["O", 0.6913, 0.4607, 0.813], ["O", 0.185, 0.6421, 0.8555], ["O", 0.1356, 0.9732, 0.6911], ["Si", 0.9861, 0.3072, 0.9421], ["O", 0.9441, 0.0575, 0.6969], ["Hf", 0.8468, 0.9102, 0.8623], ["O", 0.1776, 0.3546, 0.6414], ["Hf", 0.5869, 0.9339, 0.8292], ["O", 0.4894, 0.0139, 0.6455], ["O", 0.6244, 0.7861, 0.8539], ["Hf", 0.4999, 0.3566, 0.7201], ["N", 0.0392, 0.5398, 0.6429], ["O", 0.402, 0.8713, 0.7445], ["O", 0.6282, 0.5557, 0.7082], ["Hf", 0.5013, 0.8425, 0.6652], ["N", 0.7583, 0.2228, 0.7498], ["Si", 0.5229, 0.6267, 0.8687], ["O", 0.2942, 0.3281, 0.902], ["O", 0.3933, 0.3055, 0.7553], ["Hf", 0.8337, 0.15, 0.72], ["Hf", 0.6743, 0.1911, 0.6653], ["O", 0.7134, 0.3681, 0.6412], ["O", 0.8812, 0.1772, 0.964], ["Si", 0.991, 0.8046, 0.8112], ["Si", 0.8453, 0.3956, 0.7574], ["O", 0.3409, 0.1663, 0.6425], ["O", 0.5971, 0.5382, 0.8582], ["N", 0.1594, 0.502, 0.6879], ["N", 0.5198, 0.6308, 0.9043], ["N", 0.3336, 0.6703, 0.6437], ["Si", 0.9212, 0.2364, 0.8799], ["N", 0.6417, 0.8536, 0.6387], ["O", 0.2281, 0.5522, 0.9057], ["N", 0.0493, 0.0156, 0.9576], ["O", 0.335, 0.1452, 0.9601], ["N", 0.0815, 0.3528, 0.8646], ["Si", 0.1139, 0.4758, 0.7239], ["Si", 0.0717, 0.1911, 0.7541], ["O", 0.8684, 0.0045, 0.809], ["O", 0.8418, 0.0869, 0.8629], ["O", 0.2197, 0.9975, 0.9134], ["O", 0.3259, 0.5534, 0.7853], ["Si", 0.2674, 0.7765, 0.7248], ["Hf", 0.275, 0.9717, 0.6658], ["O", 0.5207, 0.0183, 0.9621], ["O", 0.2464, 0.622, 0.7368], ["N", 0.684, 0.3429, 0.9608]]}, "structure_after_r2scan": {"lattice_angstrom": [[9.567, 5.524, 0.0], [-9.567, 5.524, 0.0], [0.0, 0.0, 46.708]], "sites_fractional": [["Ga", 0.0053, 0.5114, 0.6023], ["Ga", 0.1642, 0.8326, 0.5976], ["Ga", 0.9983, 0.9983, 0.5988], ["Ga", 0.1688, 0.3353, 0.601], ["Ga", 0.3316, 0.6653, 0.6025], ["Ga", 0.3348, 0.1682, 0.6009], ["Ga", 0.5041, 0.4967, 0.6042], ["Ga", 0.6607, 0.8319, 0.5997], ["Ga", 0.4975, 0.9991, 0.6013], ["Ga", 0.6757, 0.3393, 0.6004], ["Ga", 0.8338, 0.6705, 0.5979], ["Ga", 0.8324, 0.1631, 0.6011], ["N", 0.1701, 0.6688, 0.5862], ["N", 0.3345, 0.0032, 0.5873], ["N", 0.1692, 0.1689, 0.5876], ["N", 0.3381, 0.5005, 0.5885], ["N", 0.4928, 0.8333, 0.5866], ["N", 0.5035, 0.3323, 0.5879], ["N", 0.6613, 0.6641, 0.5868], ["N", 0.8311, 0.9988, 0.5856], ["N", 0.6647, 0.1658, 0.5879], ["N", 0.8383, 0.5035, 0.5861], ["N", 0.0005, 0.8348, 0.5849], ["N", 0.0012, 0.3369, 0.5883], ["Ga", 0.1673, 0.666, 0.545], ["Ga", 0.3344, 0.001, 0.5451], ["Ga", 0.1672, 0.1675, 0.5453], ["Ga", 0.3349, 0.5007, 0.5462], ["Ga", 0.4983, 0.8331, 0.5452], ["Ga", 0.5007, 0.334, 0.5457], ["Ga", 0.6648, 0.6658, 0.5453], ["Ga", 0.8326, 0.9999, 0.5447], ["Ga", 0.6662, 0.1662, 0.5456], ["Ga", 0.8347, 0.5003, 0.5449], ["Ga", 0.9998, 0.8335, 0.544], ["Ga", 0.0002, 0.3342, 0.546], ["N", 0.0, 0.5, 0.5314], ["N", 0.1667, 0.8333, 0.5314], ["N", 0.0, 0.0, 0.5314], ["N", 0.1667, 0.3333, 0.5314], ["N", 0.3333, 0.6667, 0.5314], ["N", 0.3333, 0.1667, 0.5314], ["N", 0.5, 0.5, 0.5314], ["N", 0.6667, 0.8333, 0.5314], ["N", 0.5, 0.0, 0.5314], ["N", 0.6667, 0.3333, 0.5314], ["N", 0.8333, 0.6667, 0.5314], ["N", 0.8333, 0.1667, 0.5314], ["Ga", 0.0, 0.5, 0.4895], ["Ga", 0.1667, 0.8333, 0.4895], ["Ga", 0.0, 0.0, 0.4895], ["Ga", 0.1667, 0.3333, 0.4895], ["Ga", 0.3333, 0.6667, 0.4895], ["Ga", 0.3333, 0.1667, 0.4895], ["Ga", 0.5, 0.5, 0.4895], ["Ga", 0.6667, 0.8333, 0.4895], ["Ga", 0.5, 0.0, 0.4895], ["Ga", 0.6667, 0.3333, 0.4895], ["Ga", 0.8333, 0.6667, 0.4895], ["Ga", 0.8333, 0.1667, 0.4895], ["N", 0.1667, 0.6667, 0.4758], ["N", 0.3333, 1.0, 0.4758], ["N", 0.1667, 0.1667, 0.4758], ["N", 0.3333, 0.5, 0.4758], ["N", 0.5, 0.8333, 0.4758], ["N", 0.5, 0.3333, 0.4758], ["N", 0.6667, 0.6667, 0.4758], ["N", 0.8333, 1.0, 0.4758], ["N", 0.6667, 0.1667, 0.4758], ["N", 0.8333, 0.5, 0.4758], ["N", 0.0, 0.8333, 0.4758], ["N", 1.0, 0.3333, 0.4758], ["Ga", 0.1667, 0.6667, 0.4339], ["Ga", 0.3333, 1.0, 0.4339], ["Ga", 0.1667, 0.1667, 0.4339], ["Ga", 0.3333, 0.5, 0.4339], ["Ga", 0.5, 0.8333, 0.4339], ["Ga", 0.5, 0.3333, 0.4339], ["Ga", 0.6667, 0.6667, 0.4339], ["Ga", 0.8333, 1.0, 0.4339], ["Ga", 0.6667, 0.1667, 0.4339], ["Ga", 0.8333, 0.5, 0.4339], ["Ga", 0.0, 0.8333, 0.4339], ["Ga", 1.0, 0.3333, 0.4339], ["N", 0.0, 0.5, 0.4202], ["N", 0.1667, 0.8333, 0.4202], ["N", 0.0, 0.0, 0.4202], ["N", 0.1667, 0.3333, 0.4202], ["N", 0.3333, 0.6667, 0.4202], ["N", 0.3333, 0.1667, 0.4202], ["N", 0.5, 0.5, 0.4202], ["N", 0.6667, 0.8333, 0.4202], ["N", 0.5, 0.0, 0.4202], ["N", 0.6667, 0.3333, 0.4202], ["N", 0.8333, 0.6667, 0.4202], ["N", 0.8333, 0.1667, 0.4202], ["Ga", 0.0, 0.5, 0.3783], ["Ga", 0.1667, 0.8333, 0.3783], ["Ga", 0.0, 0.0, 0.3783], ["Ga", 0.1667, 0.3333, 0.3783], ["Ga", 0.3333, 0.6667, 0.3783], ["Ga", 0.3333, 0.1667, 0.3783], ["Ga", 0.5, 0.5, 0.3783], ["Ga", 0.6667, 0.8333, 0.3783], ["Ga", 0.5, 0.0, 0.3783], ["Ga", 0.6667, 0.3333, 0.3783], ["Ga", 0.8333, 0.6667, 0.3783], ["Ga", 0.8333, 0.1667, 0.3783], ["N", 0.1667, 0.6667, 0.3646], ["N", 0.3333, 1.0, 0.3646], ["N", 0.1667, 0.1667, 0.3646], ["N", 0.3333, 0.5, 0.3646], ["N", 0.5, 0.8333, 0.3646], ["N", 0.5, 0.3333, 0.3646], ["N", 0.6667, 0.6667, 0.3646], ["N", 0.8333, 1.0, 0.3646], ["N", 0.6667, 0.1667, 0.3646], ["N", 0.8333, 0.5, 0.3646], ["N", 0.0, 0.8333, 0.3646], ["N", 1.0, 0.3333, 0.3646], ["H", 0.3333, 1.0, 0.3427], ["H", 0.1667, 0.1667, 0.3427], ["H", 0.3333, 0.5, 0.3427], ["H", 0.5, 0.8333, 0.3427], ["H", 0.6667, 0.6667, 0.3427], ["H", 0.6667, 0.1667, 0.3427], ["H", 0.8333, 0.5, 0.3427], ["H", 0.0, 0.8333, 0.3427], ["H", 1.0, 0.3333, 0.3427], ["Ga", 0.9898, 0.5083, 0.0019], ["Ga", 0.1693, 0.8371, 0.0], ["Ga", 0.0033, 0.9987, 0.997], ["Ga", 0.1604, 0.3372, 0.9975], ["Ga", 0.3352, 0.6672, 0.0064], ["Ga", 0.3315, 0.1655, 0.0008], ["Ga", 0.5013, 0.5007, 0.9967], ["Ga", 0.6775, 0.8318, 0.9958], ["Ga", 0.5023, 0.9988, 0.0004], ["Ga", 0.6667, 0.33, 0.0005], ["Ga", 0.8409, 0.6588, 0.0018], ["Ga", 0.8342, 0.1654, 0.0017], ["N", 0.1671, 0.6683, 0.0133], ["N", 0.3362, 0.0014, 0.0147], ["N", 0.1662, 0.1724, 0.0122], ["N", 0.332, 0.4976, 0.0126], ["N", 0.5063, 0.8316, 0.0126], ["N", 0.4976, 0.3332, 0.0126], ["N", 0.6701, 0.6619, 0.0121], ["N", 0.8382, 0.9992, 0.0135], ["N", 0.6677, 0.1638, 0.0147], ["N", 0.8232, 0.4904, 0.0183], ["N", 0.0009, 0.8327, 0.0138], ["N", 0.9998, 0.3423, 0.0132], ["Ga", 0.1654, 0.6673, 0.0562], ["Ga", 0.3341, 0.0007, 0.0558], ["Ga", 0.1659, 0.1671, 0.0546], ["Ga", 0.3332, 0.4972, 0.0555], ["Ga", 0.5037, 0.8355, 0.0555], ["Ga", 0.5001, 0.3339, 0.0548], ["Ga", 0.6671, 0.6659, 0.0544], ["Ga", 0.8343, 0.9991, 0.0548], ["Ga", 0.6673, 0.1671, 0.0558], ["Ga", 0.8314, 0.4987, 0.058], ["Ga", 0.9997, 0.8341, 0.0553], ["Ga", 0.0001, 0.3345, 0.0553], ["N", 0.0, 0.5, 0.0693], ["N", 0.1667, 0.8333, 0.0693], ["N", 0.0, 0.0, 0.0693], ["N", 0.1667, 0.3333, 0.0693], ["N", 0.3333, 0.6667, 0.0693], ["N", 0.3333, 0.1667, 0.0693], ["N", 0.5, 0.5, 0.0693], ["N", 0.6667, 0.8333, 0.0693], ["N", 0.5, 0.0, 0.0693], ["N", 0.6667, 0.3333, 0.0693], ["N", 0.8333, 0.6667, 0.0693], ["N", 0.8333, 0.1667, 0.0693], ["Ga", 0.0, 0.5, 0.1112], ["Ga", 0.1667, 0.8333, 0.1112], ["Ga", 0.0, 0.0, 0.1112], ["Ga", 0.1667, 0.3333, 0.1112], ["Ga", 0.3333, 0.6667, 0.1112], ["Ga", 0.3333, 0.1667, 0.1112], ["Ga", 0.5, 0.5, 0.1112], ["Ga", 0.6667, 0.8333, 0.1112], ["Ga", 0.5, 0.0, 0.1112], ["Ga", 0.6667, 0.3333, 0.1112], ["Ga", 0.8333, 0.6667, 0.1112], ["Ga", 0.8333, 0.1667, 0.1112], ["N", 0.1667, 0.6667, 0.1249], ["N", 0.3333, 1.0, 0.1249], ["N", 0.1667, 0.1667, 0.1249], ["N", 0.3333, 0.5, 0.1249], ["N", 0.5, 0.8333, 0.1249], ["N", 0.5, 0.3333, 0.1249], ["N", 0.6667, 0.6667, 0.1249], ["N", 0.8333, 1.0, 0.1249], ["N", 0.6667, 0.1667, 0.1249], ["N", 0.8333, 0.5, 0.1249], ["N", 0.0, 0.8333, 0.1249], ["N", 1.0, 0.3333, 0.1249], ["Ga", 0.1667, 0.6667, 0.1668], ["Ga", 0.3333, 1.0, 0.1668], ["Ga", 0.1667, 0.1667, 0.1668], ["Ga", 0.3333, 0.5, 0.1668], ["Ga", 0.5, 0.8333, 0.1668], ["Ga", 0.5, 0.3333, 0.1668], ["Ga", 0.6667, 0.6667, 0.1668], ["Ga", 0.8333, 1.0, 0.1668], ["Ga", 0.6667, 0.1667, 0.1668], ["Ga", 0.8333, 0.5, 0.1668], ["Ga", 0.0, 0.8333, 0.1668], ["Ga", 1.0, 0.3333, 0.1668], ["N", 0.0, 0.5, 0.1805], ["N", 0.1667, 0.8333, 0.1805], ["N", 0.0, 0.0, 0.1805], ["N", 0.1667, 0.3333, 0.1805], ["N", 0.3333, 0.6667, 0.1805], ["N", 0.3333, 0.1667, 0.1805], ["N", 0.5, 0.5, 0.1805], ["N", 0.6667, 0.8333, 0.1805], ["N", 0.5, 0.0, 0.1805], ["N", 0.6667, 0.3333, 0.1805], ["N", 0.8333, 0.6667, 0.1805], ["N", 0.8333, 0.1667, 0.1805], ["Ga", 0.0, 0.5, 0.2224], ["Ga", 0.1667, 0.8333, 0.2224], ["Ga", 0.0, 0.0, 0.2224], ["Ga", 0.1667, 0.3333, 0.2224], ["Ga", 0.3333, 0.6667, 0.2224], ["Ga", 0.3333, 0.1667, 0.2224], ["Ga", 0.5, 0.5, 0.2224], ["Ga", 0.6667, 0.8333, 0.2224], ["Ga", 0.5, 0.0, 0.2224], ["Ga", 0.6667, 0.3333, 0.2224], ["Ga", 0.8333, 0.6667, 0.2224], ["Ga", 0.8333, 0.1667, 0.2224], ["N", 0.1667, 0.6667, 0.2361], ["N", 0.3333, 1.0, 0.2361], ["N", 0.1667, 0.1667, 0.2361], ["N", 0.3333, 0.5, 0.2361], ["N", 0.5, 0.8333, 0.2361], ["N", 0.5, 0.3333, 0.2361], ["N", 0.6667, 0.6667, 0.2361], ["N", 0.8333, 1.0, 0.2361], ["N", 0.6667, 0.1667, 0.2361], ["N", 0.8333, 0.5, 0.2361], ["N", 0.0, 0.8333, 0.2361], ["N", 1.0, 0.3333, 0.2361], ["H", 0.3333, 1.0, 0.258], ["H", 0.1667, 0.1667, 0.258], ["H", 0.3333, 0.5, 0.258], ["H", 0.5, 0.8333, 0.258], ["H", 0.6667, 0.6667, 0.258], ["H", 0.6667, 0.1667, 0.258], ["H", 0.8333, 0.5, 0.258], ["H", 0.0, 0.8333, 0.258], ["H", 1.0, 0.3333, 0.258], ["Si", 0.4316, 0.2977, 0.6645], ["N", 0.5425, 0.2613, 0.6852], ["O", 0.2979, 0.1335, 0.8663], ["O", 0.5628, 0.5451, 0.7808], ["Si", 0.1807, 0.6324, 0.664], ["O", 0.1185, 0.7697, 0.7355], ["O", 0.5972, 0.8253, 0.7881], ["O", 0.9263, 0.594, 0.9716], ["O", 0.897, 0.7833, 0.8388], ["O", 0.7803, 0.5621, 0.926], ["Si", 0.8275, 0.4768, 0.9467], ["Hf", 0.7284, 0.5364, 0.6648], ["N", 0.1159, 0.2191, 0.7897], ["N", 0.955, 0.1978, 0.9132], ["Si", 0.3199, 0.0263, 0.8853], ["N", 0.8289, 0.8524, 0.9033], ["Hf", 0.9957, 0.3452, 0.6585], ["O", 0.9791, 0.9867, 0.6371], ["Hf", 0.3343, 0.4806, 0.6693], ["N", 0.4895, 0.1208, 0.9002], ["O", 0.1642, 0.8391, 0.6366], ["O", 0.0657, 0.0866, 0.8438], ["O", 0.4779, 0.6696, 0.6915], ["Hf", 0.9146, 0.6587, 0.7329], ["O", 0.6446, 0.7739, 0.7362], ["Hf", 0.3354, 0.4751, 0.9251], ["O", 0.6638, 0.0952, 0.807], ["O", 0.1271, 0.1012, 0.7364], ["N", 0.3718, 0.8125, 0.8159], ["O", 0.4839, 0.5181, 0.9579], ["Si", 0.5674, 0.3949, 0.8379], ["O", 0.9622, 0.4848, 0.7346], ["Hf", 0.78, 0.8517, 0.7693], ["O", 0.749, 0.7794, 0.6823], ["Si", 0.6171, 0.1767, 0.8739], ["Si", 0.6287, 0.7021, 0.7057], ["O", 0.8438, 0.2849, 0.6902], ["O", 0.8771, 0.5999, 0.6933], ["N", 0.0503, 0.3035, 0.7348], ["Hf", 0.2366, 0.2683, 0.8602], ["N", 0.8504, 0.6993, 0.7828], ["N", 0.3507, 0.334, 0.6923], ["N", 0.8802, 0.0577, 0.7559], ["Hf", 0.687, 0.6811, 0.9275], ["O", 0.5893, 0.2824, 0.8545], ["O", 0.4015, 0.3362, 0.8267], ["Si", 0.233, 0.7777, 0.838], ["N", 0.7221, 0.8333, 0.9576], ["O", 0.8962, 0.3844, 0.7873], ["N", 0.8273, 0.1604, 0.6415], ["Hf", 0.3557, 0.3938, 0.7873], ["O", 0.0507, 0.9457, 0.7954], ["Hf", 0.8244, 0.9653, 0.6586], ["O", 0.1439, 0.3733, 0.9574], ["N", 0.7284, 0.4606, 0.7525], ["Si", 0.1823, 0.9905, 0.9468], ["O", 0.7846, 0.2609, 0.8817], ["Si", 0.027, 0.9873, 0.7131], ["Si", 0.7032, 0.5341, 0.7831], ["Hf", 0.8357, 0.1812, 0.7875], ["O", 0.1033, 0.7587, 0.8174], ["O", 0.2733, 0.8892, 0.8648], ["O", 0.9158, 0.8457, 0.7309], ["O", 0.9368, 0.4197, 0.9387], ["Si", 0.1919, 0.5092, 0.87], ["O", 0.3469, 0.523, 0.8567], ["Hf", 0.8815, 0.9984, 0.9348], ["O", 0.8229, 0.6663, 0.6362], ["O", 0.5689, 0.0274, 0.8597], ["N", 0.2676, 0.7855, 0.687], ["N", 0.498, 0.4574, 0.6455], ["Hf", 0.5137, 0.1637, 0.9423], ["O", 0.1859, 0.8615, 0.9619], ["Hf", 0.3972, 0.7418, 0.7766], ["O", 0.6556, 0.01, 0.6897], ["Si", 0.0308, 0.0695, 0.8098], ["O", 0.6785, 0.4435, 0.8121], ["O", 0.1739, 0.6266, 0.8537], ["O", 0.1247, 0.9639, 0.6908], ["Si", 0.9819, 0.3001, 0.9416], ["O", 0.9372, 0.0508, 0.6964], ["Hf", 0.8401, 0.8978, 0.8615], ["O", 0.1714, 0.3464, 0.6418], ["Hf", 0.5783, 0.9206, 0.8282], ["O", 0.4822, 0.0068, 0.6452], ["O", 0.6168, 0.7739, 0.853], ["Hf", 0.5042, 0.3531, 0.7219], ["N", 0.033, 0.5301, 0.6429], ["O", 0.3927, 0.8634, 0.7434], ["O", 0.6213, 0.5507, 0.7078], ["Hf", 0.4937, 0.8342, 0.6652], ["N", 0.7427, 0.2068, 0.7494], ["Si", 0.5158, 0.615, 0.8677], ["O", 0.2895, 0.3189, 0.901], ["O", 0.3804, 0.3016, 0.7544], ["Hf", 0.8194, 0.1342, 0.7202], ["Hf", 0.6671, 0.1827, 0.6654], ["O", 0.7097, 0.3584, 0.6403], ["O", 0.8777, 0.1707, 0.9636], ["Si", 0.9765, 0.7865, 0.8095], ["Si", 0.8245, 0.3791, 0.7563], ["O", 0.3385, 0.1602, 0.6431], ["O", 0.5895, 0.5257, 0.8574], ["N", 0.1495, 0.4916, 0.6884], ["N", 0.5131, 0.6197, 0.9034], ["N", 0.3259, 0.662, 0.6437], ["Si", 0.9166, 0.226, 0.8792], ["N", 0.6341, 0.8471, 0.6384], ["O", 0.2198, 0.5383, 0.9042], ["N", 0.046, 0.0101, 0.9569], ["O", 0.331, 0.1388, 0.9599], ["N", 0.0753, 0.3387, 0.8628], ["Si", 0.0997, 0.4653, 0.7245], ["Si", 0.0617, 0.1814, 0.7543], ["O", 0.855, 0.9934, 0.8093], ["O", 0.8368, 0.0744, 0.8631], ["O", 0.2153, 0.9856, 0.9133], ["O", 0.3142, 0.5417, 0.7839], ["Si", 0.2554, 0.7673, 0.7246], ["Hf", 0.2632, 0.9616, 0.6657], ["O", 0.5158, 0.0137, 0.9618], ["O", 0.2317, 0.6131, 0.7371], ["N", 0.6791, 0.3367, 0.9602]]}, "definitions": "The barrier for holes is the channel's valence edge less the insulator's, and that for electrons is the insulator's conduction edge less the channel's. By our own rule, the glass's valence edge passes over one filled level for every 20 anions, which in oxides usually puts it 0.2 to 0.7 eV under the highest, and with nitrogen can put it further. Its conduction edge passes over up to as many empty levels that are spread over fewer than ten atoms.", "run_times": ["r²SCAN and HSE06 on the channel's crystal (4 atoms): 11 s on 16 vCPUs (Intel Xeon).", "melt, quench and vibrations of the glass with PET-MAD, 6 runs (115 atoms): 854 to 1,051 s each on 4 vCPUs (Intel Xeon).", "r²SCAN relaxation of the glass in the DFT code, 6 runs (115 atoms): 236 to 653 s each on 16 vCPUs (AMD EPYC, Intel Xeon).", "levels of the glass in the DFT code, once with HSE06 and twice with dielectric-dependent PBE0, 6 runs (115 atoms): 371 to 862 s each on 16 vCPUs (AMD EPYC, Intel Xeon).", "melt and quench of the insulator on the channel with PET-MAD, 10 runs (291 atoms): 964 to 4,633 s each on 16 vCPUs (AMD EPYC, Intel Xeon).", "r²SCAN relaxation of the stack in the DFT code, 10 runs (381 atoms): 353 to 936 s each on 16 vCPUs (AMD EPYC, Intel Xeon)."]}